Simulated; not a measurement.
{"formula": "Pd12Cu3Ga", "space_group": "P4/mmm", "property": "electric field gradients and quadrupole couplings", "method": {"name": "r²SCAN", "program": "dft", "known_error": "In our tests on 74 crystals, 83 quadrupole couplings of various elements lay typically 10% from the measured ones, and within 25% four times in five, though small ones can be far off."}, "caution": "Some of these results are doubtful; see the notes after them.", "values": {"sites": null}, "structure": {"cell": {"a": 3.859, "c": 15.317}, "sites": [["Pd", "1a", 0, 0, 0], ["Pd", "1b", 0, 0, 0.5], ["Pd", "2g", 0, 0, 0.2483], ["Pd", "4i", 0, 0.5, 0.1241], ["Pd", "4i", 0, 0.5, 0.3738], ["Cu", "1c", 0.5, 0.5, 0], ["Cu", "2h", 0.5, 0.5, 0.249], ["Ga", "1d", 0.5, 0.5, 0.5]], "relaxed_in": "r²SCAN", "starting_structure": "a calculated one from the Alexandria database"}, "ground_state": {"method": "r²SCAN", "program": "dft", "energy_above_hull_meV_per_atom": 27, "magnetic_order": "none"}, "notes_on_the_results": {"notes": ["The gradients are for atoms at rest. Vzz is the tensor's principal value of largest size, in 10²¹ V/m², and η its asymmetry. C_Q is the size of eQVzz/h, for ⁶³Cu, which has spin 3/2 and Q = −220 mb (Stone, IAEA, INDC(NDS)-0833, 2021). A site's number counts its element's sites in the structure's order. None is given as a value, since a gradient at Cu didn't settle.", "The gradient at Cu1 didn't settle, since its Vzz of about −0.03 changes by 0.08 on a coarser mesh of k-points.", "The gradient at Cu2 didn't settle, since its Vzz of about −0.04 changes by 0.05 on a coarser mesh of k-points.", "Vzz at other sites: Pd1 +2.01, Pd2 −4.22, Pd3 +1.23, Pd4 +1.36, Pd5 −1.84, Ga −0.79.", "At another element's site that isn't called unsure, a coarser mesh of k-points may change the gradient by up to a quarter, or by 0.04 × 10²¹ V/m² where it is small."]}, "run_times": {"this_property": ["r²SCAN single point with electric field gradients (16 atoms, 864 k-points): 39 s on 16 vCPUs (Intel Xeon).", "r²SCAN single point with electric field gradients (16 atoms, 392 k-points): 90 s on 4 vCPUs (Intel Xeon).", "Together these used 16 vCPU-minutes."]}}